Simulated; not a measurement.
{"formula": "Rb3Na2I3Cl2", "space_group": "I4/mmm", "property": "spin–orbit splittings at the band edges", "method": {"name": "r²SCAN with spin–orbit coupling", "program": "dft", "known_error": "In our tests on 11 semiconductors with no atom heavier than tellurium, r²SCAN's split-off energies were typically 5% under the measured ones (in Carrier and Wei, arXiv:cond-mat/0403409), while its gaps are usually too narrow, and its spin splittings have had only one test against measurement (Sakano et al., arXiv:1205.3005)."}, "notes": ["The bands, and so the gap, were made self-consistent with spin–orbit coupling, with no atom moved.", "The crystal has an inversion, which with time reversal keeps every level twofold, so no band's spins are split.", "Coordinates of k are in the reciprocal axes of the conventional cell.", "The remaining notes are on the crystal's structure and ground state.", "The gap of a halide in r²SCAN+rVV10 is typically 25 to 35% too narrow, by our tests.", "With spin–orbit coupling a gap in r²SCAN+rVV10 is usually too narrow, so it needn't be nearer the real one than the gap without."], "structure": {"cell": {"a": 5.165, "c": 29.855}, "sites": [["Rb", "2a", 0, 0, 0], ["Rb", "4e", 0, 0, 0.3806], ["Na", "4d", 0, 0.5, 0.25], ["I", "2b", 0, 0, 0.5], ["I", "4e", 0, 0, 0.1272], ["Cl", "4e", 0, 0, 0.2742]], "relaxed_in": "r²SCAN+rVV10", "starting_structure": "a calculated one from the Alexandria database"}, "values": {"r²SCAN_gap_without_the_coupling_eV": 4.34, "r²SCAN_gap_with_the_coupling_eV": 4.03, "valence_top_at": "zone-boundary point k = (0, 0, 1)", "conduction_bottom_at": "Γ", "valence_spin_splitting_meV": 0, "valence_spin_splitting_coefficient_α_eV_Å": 0, "conduction_spin_splitting_meV": 0, "conduction_spin_splitting_coefficient_α_eV_Å": 0}, "ground_state": {"method": "r²SCAN+rVV10", "program": "dft", "energy_above_hull_meV_per_atom": 63, "magnetic_order": "none"}, "notes_on_the_results": {"notes": ["Without the coupling, neither edge is a threefold level that lies clear of the other bands, so no split-off energy is given."]}, "run_times": {"this_property": ["r²SCAN single point, 2 runs (10 atoms): 11 s (25 k-points) and 21 s (100 k-points) on 4 vCPUs (Intel Xeon).", "r²SCAN single point with band energies, 2 runs (10 atoms, 25 k-points): 20 s (bands at 6 k-points) and 33 s (bands at 29 k-points) on 4 vCPUs (Intel Xeon).", "r²SCAN+SOC single point with band energies (10 atoms, 25 k-points, with a search for the band edges over many further k-points): 11 s on 16 vCPUs (Intel Xeon).", "Together these used 8.6 vCPU-minutes."]}}